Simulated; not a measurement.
{"formula": "NbN", "space_group": "Fm-3m", "property": "relaxed structure and ground state", "method": {"name": "vdW-DF3-opt2", "program": "VASP 6.6.1", "in_general": "The crystal is relaxed with density functional theory in VASP, a plane-wave PAW code, using vdW-DF3-opt2, a nonlocal van der Waals functional, with spin. DFT starts from a learned potential's guess (PET-MAD or PET-OMat) where that lies near the starting structure, and from the starting structure too where the guess goes far. A few collinear magnetic orders are tried wherever a moment survives, and the relaxation keeps the starting symmetry unless such an order lowers it. All this is at 0 K, for perfectly ordered crystals, without zero-point energy, spin–orbit coupling or a Hubbard U. VASP gives the energies, forces and stresses, and our own optimiser moves the atoms and the cell, with the stress corrected for the finite cutoff."}, "values": {"volume_Å3_per_atom": 10.67, "density_g_per_cm3": 8.32, "formation_energy_eV_per_atom": -1.192, "band_gap_eV": 0.0, "magnetic_order": "none"}, "structure": {"cell": {"a": 4.403}, "sites": [["Nb", "4a", 0, 0, 0], ["N", "4b", 0.5, 0.5, 0.5]], "relaxed_in": "vdW-DF3-opt2", "starting_structure": "a measured one from the Crystallography Open Database", "before_relaxation": {"space_group": "Fm-3m", "cell": {"a": 4.382}, "sites": [["Nb", "4a", 0, 0, 0], ["N", "4b", 0.5, 0.5, 0.5]]}}, "measured": ["Measured at an unlisted temperature: a = 4.382 Å (Yen et al., Journal of Applied Physics 38, 2268, 1967; COD 1539407). The relaxed volume is 1.4% larger."], "notes_on_the_results": {"notes": ["Relaxed NbN: space group Fm-3m, 2 atoms in the primitive cell, 10.67 Å³ per atom, 8.32 g/cm³", "Neighbours: Nb has 6 N at 2.20 Å and 12 Nb at 3.11 Å [NbN₆ octahedron]. N has 6 Nb at 2.20 Å.", "Formation energy: −1.192 eV per atom, from bcc Nb (space group Im-3m) and N₂ molecules.", "Magnetism: no moments. No lower state came from starting with parallel spins.", "Band gap (vdW-DF3-opt2): none, so it is a metal. The density of states at the Fermi level, averaged over about 0.1 eV, is 0.45 per eV per atom."]}, "run_times": {"this_calculation": ["VASP, vdW-DF3-opt2 single point, 3 runs (2 atoms, light settings): from 11 s (12×12×12 k-mesh) to 25 s (12×12×12 k-mesh, spin-polarised) on 16 vCPUs, summing to 50 s.", "The learned potential PET-OMat, finite-difference Hessian to precondition DFT's relaxation, 2 runs (2 atoms): 11 s each on 4 vCPUs (AMD EPYC).", "VASP, vdW-DF3-opt2 relaxation, 2 runs (2 atoms, 3 steps): 31 s (13×13×13 k-mesh) and 41 s (17×17×17 k-mesh) on 16 vCPUs (AMD EPYC).", "VASP, vdW-DF3-opt2 single point with band energies (2 atoms, 2,000 k-points, bands at 177 k-points): 25 s on 16 vCPUs (AMD EPYC).", "Together these used 41 vCPU-minutes."]}}